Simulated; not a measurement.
{"formula": "HgBeSe2", "space_group": "P-4m2", "property": "large polarons", "method": {"name": "r²SCAN, by Fröhlich's model and Feynman's solution of it, from the band masses, the Born charges and the vibrations at Γ", "program": "dft", "known_error": "In our tests on six simple semiconductors and halides, the electrons' coupling lay within 20% of the value that follows from measurements in five (listed by Devreese, arXiv:cond-mat/0004497) and was half of it in CuCl (whose measured phonon we took from memory), and holes, edges of d or f bands and compounds of Pb, Bi or Po weren't tested."}, "notes": ["Spin–orbit coupling is left out. Where an edge is made of the levels of Hg or Se, other than s levels, it can change that carrier's mass severalfold, and the other values change with the mass.", "Masses are in electron masses, at the polar phonons' energy from each band edge, and α is the Fröhlich coupling. The model leaves out short-range forces, which can trap a carrier whatever its α."], "caution": "Some of these results are doubtful; see the notes after them.", "values": {"electron_frohlich_coupling": null, "electron_polaron_binding_meV": null, "electron_polaron_mass_m_e": null, "hole_frohlich_coupling": null, "hole_polaron_binding_meV": null, "hole_polaron_mass_m_e": null, "mean_longitudinal_polar_phonon_meV": null}, "structure": {"cell": {"a": 3.915, "c": 5.918}, "sites": [["Hg", "1a", 0, 0, 0], ["Be", "1c", 0.5, 0.5, 0.5], ["Se", "2g", 0, 0.5, 0.3015]], "relaxed_in": "r²SCAN", "starting_structure": "a calculated one from the Open Quantum Materials Database"}, "ground_state": {"method": "r²SCAN", "program": "dft", "energy_above_hull_meV_per_atom": 78, "magnetic_order": "none"}, "notes_on_the_results": {"notes": ["A polar vibration is so soft that the coupling depends on small errors in the forces. The lowest polar one lies at 44 cm⁻¹, and its kinetic energy is 57% Se and 36% Hg. Adding (2.5 meV)² to the square of each vibration's energy changes the coupling by more than our limit of 8%.", "ε∞ is 8.15 and ε₀ is 17.2, and 1/ε∞ − 1/ε₀, as a mean over directions, is 0.0634. The longitudinal polar modes that screen most lie between 7 and 54 meV. One mean stands for them only roughly. Of all this, only ε∞ counts as a value.", "Electrons, at Γ: the conductivity mass is 0.11, and α uses ⟨√m⟩² = 0.11. Summed over the polar modes, α is 0.66, and with a mean phonon of 17 meV the length √(ħ/2mω) is 44.9 Å. The polaron is bound by 11.1 meV, and its mass is 0.13. None of these numbers for the electrons counts as a value, since they rest on that soft vibration.", "Holes, at Γ: the conductivity mass is 0.56, and α uses ⟨√m⟩² = 0.46, over 2 bands. Summed over the polar modes, α is 1.36, and with a mean phonon of 17 meV the length √(ħ/2mω) is 22.3 Å. The polaron is bound by 23.0 meV, and its mass is 0.74. With the band's anisotropy, the coupling is taken to add to the polaron's mass as α = 1.51 would in a round band. By direction and band, the masses run from about 0.088 to 2.3 or more, so one mass stands for them only roughly. None of these numbers for the holes counts as a value, since they rest on that soft vibration.", "With so narrow a calculated gap, ε∞ and a light band's mass can be far off, and the polarons' values with them.", "The remaining notes are on the crystal's structure and ground state.", "Without spin–orbit coupling, a narrow gap in r²SCAN of a compound of Sb, Te, Hg or Tl can be too wide as well as too narrow."]}, "run_times": {"this_property": ["r²SCAN DFPT Γ-point phonons, permittivity and Born charges with their ground state (4 atoms, 256 k-points, 1,372-point k-mesh for the density and further k-points of its own for the field's response): 3.2 min on 4 vCPUs (Intel Xeon).", "r²SCAN DFPT Γ-point phonons with their ground state (4 atoms, 972 k-points): 24 s on 16 vCPUs (Intel Xeon).", "r²SCAN single point with band energies (4 atoms, 256 k-points, bands at 49 k-points): 24 s on 4 vCPUs (Intel Xeon).", "Together these used 21 vCPU-minutes."]}}